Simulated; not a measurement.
{"formula": "Hf3AuC", "space_group": "Pm-3m", "property": "Mössbauer parameters", "of": {"nucleus": "197Au"}, "method": {"name": "r²SCAN", "program": "dft", "known_error": "In our tests on ten salts, and no alloy, its splittings missed the measured ones by 0.4 mm/s on average, and by as much where they were small."}, "notes": ["The parameters are for atoms at rest. They are calculated with harder PAW data than usual. Velocities are for the γ ray of 77.3 keV.", "The line was fitted to shifts from −1.47 to +2.45 mm/s, so one outside that range may be further off.", "The values leave out spin–orbit coupling."], "caution": "The crystal's structure or ground state is in some doubt; see the notes after the results.", "structure": {"cell": {"a": 4.439}, "sites": [["Hf", "3c", 0, 0.5, 0.5], ["Au", "1a", 0, 0, 0], ["C", "1b", 0.5, 0.5, 0.5]], "relaxed_in": "r²SCAN", "starting_structure": "a calculated one from the Open Quantum Materials Database"}, "values": {"sites": {"Au": {"isomer_shift_mm_per_s": null, "quadrupole_splitting_mm_per_s": 0}}}, "ground_state": {"method": "r²SCAN", "program": "dft", "energy_above_hull_meV_per_atom": 105, "magnetic_order": "none"}, "notes_on_the_results": {"notes": ["At Au the isomer shift comes out as +3.33 mm/s.", "By Löwdin's projections, Au's d orbitals hold 9.46 electrons. These counts move charge from anions to cations, so they compare only between sites with like neighbours, and to about 0.03 electron.", "The isomer shift is against a source in Pt, from the density at the nucleus by a straight line that is fitted to the measured shifts of 12 sites. It misses those by nearly a fifth of their range, so the shift isn't given as a value.", "The remaining notes are on the crystal's structure and ground state.", "The crystal lies 105 meV per atom above another structure of this formula, one from OQMD in space group Cmcm."]}, "run_times": {"this_property": ["r²SCAN single point with electric field gradients, 2 runs (5 atoms, 800 eV cutoff): 14 s (2,000 k-points) and 23 s (4,394 k-points) on 4 vCPUs (AMD EPYC).", "r²SCAN single point (5 atoms, 11×11×11 k-mesh): 5 s on 4 vCPUs (AMD EPYC).", "Together these used 2.8 vCPU-minutes."]}}